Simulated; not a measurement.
{"formula": "Mg3CuAu2", "space_group": "Cmmm", "property": "Bader charges", "method": {"name": "r²SCAN, with Bader's analysis of the density", "program": "our DFT code", "known_error": "In our tests on over 100 crystals, our DFT code's and VASP's mean charges of an element differed by 0.01 e in the median, and by about 0.3 e at most, in perchlorates, where our DFT code's match a calculation with all the electrons."}, "notes": ["A Bader charge is not an oxidation state: in a salt it's usually smaller, and in an alloy it also counts how the atoms share the space.", "Our own script averages the atoms' charges, and gives any maximum of the density on a bond between two like atoms of a non-metal or metalloid to those atoms.", "Electrons between the atoms, as in an electride, count as an atom's unless the density has a maximum there.", "The values leave out spin–orbit coupling."], "structure": {"cell": {"a": 4.517, "b": 13.569, "c": 3.283}, "sites": [["Mg", "2a", 0, 0, 0], ["Mg", "4i", 0, 0.3358, 0], ["Cu", "2c", 0.5, 0, 0.5], ["Au", "4j", 0, 0.1637, 0.5]], "relaxed_in": "r²SCAN", "starting_structure": "a calculated one from the Alexandria database"}, "values": {"mean_charges_e": {"Mg": 1.6, "Cu": -1.15, "Au": -1.82}, "mean_basin_volumes_Å3": {"Mg": 5.7, "Cu": 23.2, "Au": 30.1}}, "ground_state": {"method": "r²SCAN", "program": "our DFT code", "energy_above_hull_meV_per_atom": 41, "magnetic_order": "none"}, "run_times": {"this_property": ["Our DFT code, r²SCAN single point with Bader charges (6 atoms, 864 k-points): 21 s on 4 vCPUs (AMD EPYC)."]}}